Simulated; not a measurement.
{"formula": "RbMnO2", "space_group": "P-1", "property": "surface energy and band edges", "of": {"face": "(0 1 0)", "termination": "Rb, with Rb at 0.13 Å and 3 O at 0.88 Å beneath it as cut"}, "method": {"name": "r²SCAN+U (U = 1.7 eV on Mn) on a slab, with HSE06 for the band edges that are marked so", "program": "dft", "known_error": "Magnets with a gap are untested, and on ten faces of other crystals ionisation energies were on average 0.8 eV too low in r²SCAN and 0.4 eV off in HSE06, and up to 1.7 and 1.1 too low. No slab in those tests had a U."}, "notes": ["The slab was started in the crystal's magnetic order, and no other was tried at the face.", "The moments are sizes, for each element's outermost atoms, however deep those lie. Each is within a sphere whose radius is about 0.4 of its atom's shortest bond, so a change in that bond at the face changes the value by that alone.", "The cut breaks 14.3 Rb–O (2.83 to 3.28 Å) bonds per nm², for the two new faces together.", "In the slab's middle, the orbitals that have a U started from the crystal's own filling. Near its faces they went on from a thinner slab's, which had started from that too. The free atoms were slightly shaken. The outer ions' other fillings weren't searched, and one may lie lower.", "The slab is bare and stoichiometric. A learned potential (PET-OMat) chose its cut and starting positions, from which r²SCAN+U relaxed it, with its middle held. A reconstruction may have been missed.", "The remaining notes are on the crystal's structure and ground state.", "In our tests on oxides, the gap in r²SCAN with a U missed measured ones by 0.5 eV on average, and was about as often too wide as too narrow.", "r²SCAN+U can choose the wrong magnetic order, or give one to a crystal that really has none."], "caution": "Some of these results are doubtful; see the notes after them.", "values": {"surface_energy_J_per_m2": 0.31, "ionisation_energy_eV": 2.95, "electron_affinity_eV": 0.21, "ionisation_energy_hse06_eV": 3.67, "electron_affinity_hse06_eV": -0.09, "tensile_surface_stress_averaged_over_directions_N_per_m": 0.2, "outer_atoms_move_out_from_slab_middle_A": {"Rb": -0.15}, "moment_within_spheres_of_topmost_atoms_μB": {"Mn": 3.23}, "their_moment_within_spheres_in_the_crystal_μB": {"Mn": 3.24}}, "structure": {"cell": {"a": 6.564, "b": 7.725, "c": 8.498, "alpha": 77.54, "beta": 88.49, "gamma": 78.83}, "sites": [["Rb", "2i", 0.0191, 0.457, 0.2673], ["Rb", "2i", 0.1535, 0.1113, 0.6185], ["Rb", "2i", 0.1724, 0.1291, 0.0288], ["Mn", "2i", 0.4016, 0.6729, 0.0487], ["Mn", "2i", 0.404, 0.6764, 0.3816], ["Mn", "2i", 0.4156, 0.6777, 0.7144], ["O", "2i", 0.2128, 0.763, 0.2007], ["O", "2i", 0.2277, 0.7686, 0.5365], ["O", "2i", 0.2284, 0.7772, 0.8626], ["O", "2i", 0.3888, 0.3807, 0.4464], ["O", "2i", 0.3897, 0.382, 0.1075], ["O", "2i", 0.3968, 0.3734, 0.7794]], "relaxed_in": "r²SCAN+U (U = 1.7 eV on Mn)", "starting_structure": "a calculated one from the Materials Project", "slab": {"atoms": 144, "thickness_A": 22.2, "surface_cell": {"a": 10.6, "b": 10.87, "gamma": 75.4}}}, "ground_state": {"method": "r²SCAN+U", "program": "dft", "energy_above_hull_meV_per_atom": 0, "magnetic_order": "antiferromagnetic"}, "notes_on_the_results": {"notes": ["In HSE06 the crystal and the slab may have their open shells in different states, so its band edges are less sure."]}, "run_times": {"this_property": ["The learned potential PET-OMat, first guess at the structure, which DFT may not use (48 atoms): 19 s on 4 vCPUs (AMD EPYC).", "The learned potential PET-OMat, screening and relaxations of candidate slabs, 4 runs: from 3.2 min (at most 96 atoms, 1 face) to 13 min (at most 200 atoms, 7 faces) on 16 vCPUs (AMD EPYC), summing to 27 min.", "r²SCAN+U relaxation in a fixed cell, 11 runs (spin-polarised): from 63 s (48 atoms, 16 k-points, 5 steps) to 8.3 min (144 atoms, 4 k-points, cell with vacuum, 6 steps) on 16 vCPUs (AMD EPYC), summing to 39 min.", "r²SCAN+U single point, 15 runs (spin-polarised): from 18 s (48 atoms, 20 k-points) to 3.9 min (144 atoms, 6 k-points, cell with vacuum) on 16 vCPUs, summing to 25 min.", "r²SCAN+U single point with band energies, 5 runs (spin-polarised): from 13 s (48 atoms, 12 k-points, bands at 1 k-point) to 12 min (144 atoms, 6 k-points, bands at 17 k-points, cell with vacuum) on 16 vCPUs (AMD EPYC), summing to 42 min.", "HSE06 single point with band energies (48 atoms, 12 k-points, bands at 6 k-points, spin-polarised): 1.8 min on 32 vCPUs (AMD EPYC).", "HSE06 single point, 4 runs (96 atoms, spin-polarised, cell with vacuum): from 43 min (2 k-points) to 6.0 h (4 k-points) on 32 vCPUs, summing to 9.1 h.", "Together these used 327 vCPU-hours.", "These runs were for 4 cuts of its faces together."]}}